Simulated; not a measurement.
{"material": "amorphous SiO₂/largely crystalline HfO₂ with an oxide layer of 75% Pm and 25% Sn", "family": "dipole layers between amorphous silica and largely crystalline hafnia", "design": {"dopant": "Sn", "codopant": "Pm", "share": 75}, "added_cations_1e14_per_cm2": {"Pm": 5.44, "Sn": 1.81}, "method": "Learned potentials made this structure. NEP89 quenched the two films, and PET-MAD relaxed them, and then, with every mass set to 25 u, melted the middle of the stack at 5000 K, held it at 3200 K for 4.5 ps, cooled it to 1400 K in 9 ps and then to 100 K, and relaxed it. r²SCAN in our DFT code at 500 eV (PAW, Γ point, dipole correction) then relaxed it for up to 12 steps, towards 0.12 eV/Å. Atoms tagged 0 stayed where the potentials put them, and those tagged 2 moved as one body. The undoped stacks' and crystalline oxides' values were calculated beforehand in our DFT code, with the same PAW files. A threshold shift is the vacuum step of a blank, which is the same stack with a layer of HfO₂, less this stack's. The learned potential is poor for open 4f shells, so it melted La in place of Pm, and only the DFT relaxation tells the two apart. There Pm is trivalent, with its 4f electrons held in the core, so their levels are left out of the gap.", "check_against_measurements": "This method missed its check: for six elements, differences between mean shifts were 0.32 V off, where 0.25 was allowed and predicting no change gives 0.44. That supports a large change's direction, and not its size. The other quantities are unchecked. No measured shift was compared for Pm. No measured shift was compared for Sn.", "limits": "There is no silicon channel, gate metal or fixed charge, and the layer was put at the interface by hand. The potentials have no explicit long-range electrostatics. PET-MAD's energies favour large dipoles more than r²SCAN's do, so it probably exaggerates differences between layers. The slab's free faces can set its gap. The melt's height is fixed by an assumed volume for each oxide, which the added thickness mostly repeats.", "note": "This is one small glass. Its step scatters from glass to glass by 0.6 to 1.2 V, depending on the layer, so only the mean of many is a prediction. A state's shares are as our DFT code divides it among the atoms, and another division would give other shares.", "caution": "Some of these results are doubtful; see the notes after them.", "zero_of_the_shifts": "The blank only adds HfO₂ to HfO₂, which should shift nothing, yet its vacuum step lies 0.26 ± 0.05 V from that of the stack with no layer, for an unknown cause. So the zero of these shifts is unsure by about that much, and those from the blank were mostly more negative than the measured ones.", "threshold_shift_of_all_cells_V": {"mean": -0.425, "standard_error": 0.08, "cells": 123, "mean_from_the_stack_with_no_layer": -0.168}, "r2SCAN": {"vacuum_step_hafnia_less_silica_eV": -0.91, "slab_gap_eV": 3.547, "highest_filled_state_shares": {"O": 0.95, "Si": 0.02, "Hf": 0.0, "Pm": 0.02, "Sn": 0.0}, "lowest_empty_state_shares": {"O": 0.59, "Si": 0.05, "Hf": 0.03, "Pm": 0.04, "Sn": 0.3}, "threshold_shift_V": -0.459, "largest_force_left_eV_per_angstrom": 0.075, "dopants": {"Pm": {"effective_coordination_number": 5.24, "oxygen_bond_angstrom": 2.37, "share_of_its_oxygens_on_Si": 0.56, "share_of_its_oxygens_on_Hf": 0.52}, "Sn": {"effective_coordination_number": 4.81, "oxygen_bond_angstrom": 2.016, "share_of_its_oxygens_on_Si": 0.5, "share_of_its_oxygens_on_Hf": 0.38}}, "Si_O_Si_bridges": 40, "oxygens_on_one_Si": 16, "O_O_bonds": 0}, "structure_from_the_learned_potentials": {"cell_angstrom": [10.5, 10.5, 29.0], "elements": "O O Si O O O O Si Si O O Si O O O Si O O Si Si Si O O Si O O O Si O O Si Si O O O O O Si Si O O O Si Si O O Si O O Si O O O O O O O O O Si O Si Si O O O O Si Si O O Si Hf O O O Hf Hf O O O Hf O Hf O Hf Hf O O Hf Hf O O O O Hf O O O O Hf Hf O Hf Hf O O O O O O O O O Hf Hf Hf Hf O O O O O Hf O O Hf O O O O Hf O O O Hf Hf O O O Hf O O O O O O O O O Pm O O Pm Sn O O Pm O Pm Sn Pm O O Pm", "tags": "100010111010110001101101111100110011101101010001000101011110010100001000112212121111212222222122211212122112112211121222122111111112122211221221111111111111111111111", "positions_angstrom": [[7.793, 3.805, 10.537], [0.514, 7.755, 7.932], [7.578, 5.099, 5.971], [5.448, 2.96, 7.325], [10.19, 9.463, 10.234], [6.96, 9.418, 5.753], [5.738, 8.014, 12.594], [7.659, 2.325, 11.278], [3.41, 0.094, 9.396], [1.35, 4.02, 5.386], [1.078, 10.216, 12.804], [0.034, 3.964, 6.371], [8.984, 1.376, 11.013], [3.528, 1.555, 14.69], [3.249, 5.728, 5.616], [6.077, 6.374, 8.224], [7.47, 6.648, 5.397], [10.036, 6.753, 9.846], [9.102, 0.11, 9.984], [3.808, 7.034, 6.381], [6.958, 5.161, 10.938], [9.709, 7.977, 12.287], [5.039, 7.69, 5.552], [10.467, 3.847, 15.737], [1.587, 8.141, 11.194], [7.66, 9.786, 10.109], [6.411, 1.492, 10.542], [4.354, 3.886, 11.336], [6.71, 7.757, 7.657], [0.316, 5.029, 7.562], [6.331, 0.127, 9.651], [2.205, 9.46, 11.904], [4.504, 6.445, 7.754], [2.979, 3.756, 7.457], [7.943, 5.486, 16.443], [2.673, 0.138, 10.863], [1.405, 3.331, 11.066], [4.164, 3.02, 8.282], [10.476, 7.962, 10.849], [5.3, 9.463, 14.796], [4.05, 3.232, 5.134], [1.744, 5.655, 9.533], [5.555, 2.891, 5.718], [4.665, 8.423, 13.733], [9.461, 0.794, 8.565], [3.743, 1.508, 8.69], [9.966, 0.881, 7.035], [4.871, 9.921, 9.753], [0.534, 10.145, 6.722], [2.902, 4.169, 5.866], [2.411, 9.718, 8.462], [6.345, 6.12, 9.784], [6.595, 4.036, 5.206], [7.797, 6.051, 11.988], [0.008, 2.388, 6.758], [5.734, 4.596, 11.846], [3.244, 5.039, 11.641], [4.114, 2.557, 12.207], [3.411, 9.073, 12.901], [0.559, 6.25, 8.573], [9.084, 4.483, 5.805], [4.418, 6.046, 15.761], [1.488, 8.949, 7.376], [4.48, 3.743, 9.698], [8.576, 0.774, 6.225], [6.12, 1.372, 5.543], [6.996, 5.216, 7.506], [7.029, 0.372, 6.479], [1.707, 4.913, 11.024], [2.605, 8.134, 6.49], [6.599, 0.377, 8.104], [6.583, 7.89, 6.033], [9.065, 0.82, 16.556], [5.112, 9.055, 19.21], [6.419, 5.597, 23.858], [1.5, 0.349, 22.052], [4.004, 3.841, 19.662], [2.611, 9.096, 22.334], [2.5, 3.902, 18.232], [9.277, 3.847, 21.854], [7.985, 7.095, 14.543], [1.646, 5.699, 18.053], [7.199, 1.671, 16.016], [9.165, 3.99, 19.752], [3.976, 2.099, 23.823], [1.351, 9.157, 18.661], [0.024, 0.346, 23.439], [4.03, 0.35, 21.858], [9.225, 2.098, 23.814], [2.614, 2.099, 22.343], [7.861, 5.596, 22.33], [9.224, 5.602, 23.81], [6.42, 9.092, 23.859], [8.667, 2.075, 20.233], [1.168, 2.097, 23.866], [5.275, 0.343, 23.443], [4.027, 3.846, 21.859], [2.764, 9.172, 20.249], [5.43, 2.052, 19.801], [6.746, 3.844, 22.051], [4.074, 7.395, 19.761], [5.274, 7.344, 23.437], [2.812, 5.598, 20.15], [5.275, 3.845, 23.444], [7.862, 2.096, 22.336], [5.316, 5.827, 19.584], [5.356, 6.777, 16.901], [1.497, 3.847, 22.053], [5.197, 4.823, 15.089], [0.152, 7.904, 14.961], [9.274, 7.346, 21.847], [6.747, 0.345, 22.049], [5.216, 3.861, 17.884], [0.023, 9.034, 20.116], [6.396, 2.16, 18.018], [0.022, 3.847, 23.442], [9.072, 7.217, 16.311], [2.611, 5.598, 22.337], [1.166, 5.599, 23.86], [9.278, 0.35, 21.852], [0.257, 5.363, 16.451], [4.025, 7.344, 21.853], [6.419, 2.093, 23.863], [4.052, 0.421, 19.588], [2.933, 2.114, 20.204], [4.013, 7.137, 14.523], [9.11, 0.141, 19.748], [10.023, 2.723, 16.823], [7.71, 0.523, 18.281], [8.061, 5.629, 20.173], [8.531, 9.275, 16.24], [0.022, 7.346, 23.434], [8.019, 9.006, 20.211], [1.494, 7.347, 22.042], [3.977, 9.094, 23.809], [7.861, 9.095, 22.329], [6.681, 5.508, 18.055], [7.738, 3.746, 18.4], [6.745, 7.346, 22.041], [1.168, 9.093, 23.859], [9.261, 7.389, 19.665], [9.226, 9.097, 23.804], [3.975, 5.599, 23.814], [0.026, 5.395, 19.323], [2.902, 5.748, 16.274], [1.438, 3.45, 15.076], [7.859, 7.336, 18.128], [10.326, 0.163, 18.114], [4.913, 0.836, 17.578], [9.587, 4.196, 14.451], [1.484, 6.088, 14.22], [2.542, 0.188, 18.172], [0.002, 7.632, 17.928], [7.382, 4.722, 14.233], [10.016, 9.518, 13.937], [7.323, 2.505, 12.836], [10.323, 0.639, 15.011], [1.878, 2.149, 12.965], [2.608, 7.497, 18.318], [2.706, 2.046, 16.688], [7.693, 7.918, 12.778], [6.232, 9.214, 17.133], [0.844, 5.68, 12.151], [8.137, 9.805, 13.301], [5.646, 1.259, 14.032]]}, "structure_after_r2SCAN": {"cell_angstrom": [10.5, 10.5, 29.0], "elements": "O O Si O O O O Si Si O O Si O O O Si O O Si Si Si O O Si O O O Si O O Si Si O O O O O Si Si O O O Si Si O O Si O O Si O O O O O O O O O Si O Si Si O O O O Si Si O O Si Hf O O O Hf Hf O O O Hf O Hf O Hf Hf O O Hf Hf O O O O Hf O O O O Hf Hf O Hf Hf O O O O O O O O O Hf Hf Hf Hf O O O O O Hf O O Hf O O O O Hf O O O Hf Hf O O O Hf O O O O O O O O O Pm O O Pm Sn O O Pm O Pm Sn Pm O O Pm", "tags": "100010111010110001101101111100110011101101010001000101011110010100001000112212121111212222222122211212122112112211121222122111111112122211221221111111111111111111111", "positions_angstrom": [[7.708, 3.738, 10.467], [0.514, 7.755, 7.932], [7.578, 5.099, 5.971], [5.448, 2.96, 7.325], [10.146, 9.432, 10.16], [6.96, 9.418, 5.753], [5.612, 8.024, 12.37], [7.573, 2.284, 11.257], [3.39, 0.108, 9.382], [1.35, 4.02, 5.386], [0.962, 10.274, 12.677], [0.034, 3.964, 6.371], [8.907, 1.343, 10.994], [3.34, 1.547, 14.516], [3.249, 5.728, 5.616], [6.077, 6.374, 8.224], [7.47, 6.648, 5.397], [9.991, 6.719, 9.795], [9.056, 0.083, 9.959], [3.808, 7.034, 6.381], [6.919, 5.109, 10.878], [9.619, 7.976, 12.187], [5.039, 7.69, 5.552], [10.272, 3.843, 15.432], [1.548, 8.175, 11.122], [7.617, 9.731, 10.076], [6.337, 1.43, 10.539], [4.309, 3.9, 11.315], [6.71, 7.757, 7.657], [0.316, 5.029, 7.562], [6.289, 0.082, 9.635], [2.108, 9.529, 11.804], [4.504, 6.445, 7.754], [2.979, 3.756, 7.457], [7.771, 5.52, 16.201], [2.585, 0.229, 10.798], [1.374, 3.38, 11.023], [4.164, 3.02, 8.282], [10.441, 7.933, 10.79], [5.242, 9.489, 14.592], [4.05, 3.232, 5.134], [1.765, 5.699, 9.51], [5.555, 2.891, 5.718], [4.572, 8.467, 13.527], [9.461, 0.794, 8.565], [3.743, 1.508, 8.69], [9.966, 0.881, 7.035], [4.825, 9.886, 9.731], [0.534, 10.145, 6.722], [2.902, 4.169, 5.866], [2.411, 9.718, 8.462], [6.306, 6.116, 9.773], [6.595, 4.036, 5.206], [7.769, 6.019, 11.894], [0.008, 2.388, 6.758], [5.699, 4.597, 11.824], [3.224, 5.067, 11.616], [4.051, 2.553, 12.147], [3.354, 9.225, 12.762], [0.559, 6.25, 8.573], [9.084, 4.483, 5.805], [4.26, 6.118, 15.506], [1.488, 8.949, 7.376], [4.479, 3.761, 9.681], [8.576, 0.774, 6.225], [6.12, 1.372, 5.543], [6.996, 5.216, 7.506], [7.029, 0.372, 6.479], [1.692, 4.951, 11.0], [2.605, 8.134, 6.49], [6.599, 0.377, 8.104], [6.583, 7.89, 6.033], [8.817, 0.89, 16.243], [4.86, 9.092, 18.856], [6.132, 5.619, 23.47], [1.213, 0.371, 21.664], [3.749, 3.845, 19.29], [2.324, 9.118, 21.945], [2.27, 3.875, 17.848], [8.99, 3.869, 21.465], [7.756, 7.116, 14.306], [1.435, 5.688, 17.759], [6.921, 1.723, 15.694], [8.917, 3.988, 19.357], [3.69, 2.121, 23.434], [1.07, 9.173, 18.31], [-0.262, 0.368, 23.051], [3.743, 0.372, 21.47], [8.939, 2.12, 23.425], [2.327, 2.121, 21.954], [7.574, 5.618, 21.942], [8.937, 5.624, 23.421], [6.134, 9.114, 23.47], [8.375, 2.091, 19.852], [0.881, 2.119, 23.478], [4.989, 0.365, 23.054], [3.741, 3.868, 21.47], [2.493, 9.195, 19.868], [5.139, 2.077, 19.453], [6.46, 3.866, 21.663], [3.83, 7.433, 19.365], [4.987, 7.366, 23.048], [2.527, 5.615, 19.742], [4.988, 3.867, 23.055], [7.576, 2.118, 21.947], [5.049, 5.85, 19.273], [5.124, 6.906, 16.667], [1.21, 3.869, 21.664], [5.116, 4.928, 14.891], [0.006, 7.96, 14.784], [8.988, 7.368, 21.458], [6.46, 0.367, 21.66], [4.973, 3.914, 17.563], [-0.251, 9.064, 19.775], [6.105, 2.194, 17.671], [-0.265, 3.869, 23.053], [8.833, 7.274, 16.03], [2.324, 5.62, 21.948], [0.88, 5.621, 23.472], [8.992, 0.372, 21.463], [0.103, 5.37, 16.092], [3.738, 7.366, 21.464], [6.133, 2.115, 23.474], [3.772, 0.43, 19.205], [2.632, 2.123, 19.813], [3.832, 7.206, 14.277], [8.829, 0.164, 19.384], [9.831, 2.766, 16.58], [7.42, 0.535, 17.924], [7.794, 5.651, 19.754], [8.312, 9.345, 15.918], [-0.265, 7.368, 23.045], [7.735, 9.035, 19.836], [1.207, 7.369, 21.653], [3.69, 9.116, 23.42], [7.574, 9.117, 21.94], [6.455, 5.545, 17.766], [7.465, 3.744, 18.05], [6.458, 7.368, 21.652], [0.882, 9.115, 23.47], [8.98, 7.428, 19.311], [8.939, 9.119, 23.415], [3.689, 5.621, 23.425], [-0.225, 5.386, 18.95], [2.749, 5.758, 15.982], [1.238, 3.408, 14.788], [7.573, 7.441, 17.78], [10.058, 0.205, 17.779], [4.635, 0.852, 17.24], [9.341, 4.126, 14.186], [1.333, 6.192, 14.136], [2.256, 0.185, 17.79], [-0.268, 7.641, 17.623], [7.228, 4.774, 14.021], [9.857, 9.56, 13.753], [7.176, 2.509, 12.788], [10.167, 0.698, 14.788], [1.818, 2.116, 12.835], [2.34, 7.525, 17.952], [2.382, 2.012, 16.418], [7.57, 7.943, 12.541], [6.042, 9.263, 16.854], [0.811, 5.769, 12.063], [8.008, 9.828, 13.052], [5.46, 1.287, 13.875]]}, "notes_on_the_results": {"known_limit": "Where our DFT code holds a lanthanide's 4f shell in the core, it uses pslibrary's PAW files with an added f projector. That projector was set by agreement with VASP, so a repeat in VASP isn't wholly independent. "}, "run_times": ["melt and quench of 2 cells with the learned potential PET-MAD, 64 runs (165 atoms): 2,199 to 6,314 s each on 4 vCPUs (AMD EPYC, Intel Xeon).", "r²SCAN relaxation in our DFT code, 126 runs (165 atoms): 157 to 1,215 s each on 16 vCPUs (AMD EPYC, Intel Xeon).", "HSE06 single point in our DFT code, 4 runs (165 atoms): 413 to 1,012 s each on 16 vCPUs (AMD EPYC, Intel Xeon)."]}